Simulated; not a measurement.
{"formula": "HfTi3As4", "space_group": "P3m1", "property": "Bader charges", "method": {"name": "r²SCAN, with Bader's analysis of the density", "program": "our DFT code", "known_error": "In our tests on over 100 crystals, our DFT code's and VASP's mean charges of an element differed by 0.01 e in the median, and by about 0.3 e at most, in perchlorates, where our DFT code's match a calculation with all the electrons."}, "notes": ["Sites are numbered by element in the order of the structure's list, and are given only where an element's atoms differ by 0.05 e or more.", "A Bader charge is not an oxidation state: in a salt it's usually smaller, and in an alloy it also counts how the atoms share the space.", "Our own script averages the atoms' charges, and gives any maximum of the density on a bond between two like atoms of a non-metal or metalloid to those atoms.", "Electrons between the atoms, as in an electride, count as an atom's unless the density has a maximum there.", "The values leave out spin–orbit coupling."], "values": {"mean_charges_e": {"Hf": 1.69, "Ti": 1.45, "As": -1.51}, "charges_of_unlike_sites_e": {"As1": -1.36, "As2": -1.47, "As3": -1.56, "As4": -1.66}, "mean_basin_volumes_Å3": {"Hf": 13.9, "Ti": 10.4, "As": 24.5}}, "structure": {"cell": {"a": 3.685, "c": 12.187}, "sites": [["Hf", "1a", 0, 0, 0], ["Ti", "1a", 0, 0, 0.2703], ["Ti", "1b", "1/3", "2/3", 0.4983], ["Ti", "1b", "1/3", "2/3", 0.7582], ["As", "1a", 0, 0, 0.6281], ["As", "1b", "1/3", "2/3", 0.14], ["As", "1c", "2/3", "1/3", 0.3843], ["As", "1c", "2/3", "1/3", 0.8712]], "relaxed_in": "r²SCAN", "starting_structure": "a calculated one from the Open Quantum Materials Database"}, "ground_state": {"method": "r²SCAN", "program": "our DFT code", "energy_above_hull_meV_per_atom": 2, "magnetic_order": "none"}, "run_times": {"this_property": ["Our DFT code, r²SCAN single point with Bader charges (8 atoms, 784 k-points): 43 s on 4 vCPUs (AMD EPYC)."]}}